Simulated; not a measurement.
{"formula": "VFePdPt", "space_group": "I-4m2", "property": "Bader charges", "method": {"name": "r²SCAN, with Bader's analysis of the density", "program": "our DFT code", "known_error": "In our tests on over 100 crystals, our DFT code's and VASP's mean charges of an element differed by 0.01 e in the median, and by about 0.3 e at most, in perchlorates, where our DFT code's match a calculation with all the electrons."}, "notes": ["A Bader charge is not an oxidation state: in a salt it's usually smaller, and in an alloy it also counts how the atoms share the space.", "Our own script averages the atoms' charges, and gives any maximum of the density on a bond between two like atoms of a non-metal or metalloid to those atoms.", "Electrons between the atoms, as in an electride, count as an atom's unless the density has a maximum there.", "The values leave out spin–orbit coupling.", "The remaining notes are on the crystal's structure and ground state.", "r²SCAN puts the magnetic metals Cr, Fe and Co too low in energy beside many of their compounds, so one that has been made can seem unstable, most of all where that element is among its competing phases.", "r²SCAN can give a metal moments that are too large, or that the real one lacks, and can choose the wrong order."], "values": {"mean_charges_e": {"V": 1.19, "Fe": 0.46, "Pd": -0.57, "Pt": -1.07}, "mean_basin_volumes_Å3": {"V": 9.9, "Fe": 11.3, "Pd": 16.0, "Pt": 19.1}}, "structure": {"cell": {"a": 3.81, "c": 7.756}, "sites": [["V", "2a", 0, 0, 0], ["Fe", "2c", 0, 0.5, 0.25], ["Pd", "2b", 0, 0, 0.5], ["Pt", "2d", 0, 0.5, 0.75]], "relaxed_in": "r²SCAN", "starting_structure": "a calculated one from the Alexandria database"}, "ground_state": {"method": "r²SCAN", "program": "our DFT code", "energy_above_hull_meV_per_atom": 62, "magnetic_order": "ferrimagnetic"}, "run_times": {"this_property": ["Our DFT code, r²SCAN single point with Bader charges (4 atoms, 3,888 k-points, spin-polarised): 1.9 min on 4 vCPUs (AMD EPYC)."]}}